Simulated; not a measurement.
{"formula": "C3H11NO7P2Zn", "space_group": "P-1", "property": "band gap under pressure", "method": {"name": "r²SCAN+rVV10, from cells of slightly less and more volume with the shape and atoms relaxed, at 0 K", "program": "dft", "known_error": "In our tests of r²SCAN on nine mostly stiff crystals without moments, the gap's dE/d ln V was on average 1.0 eV from the measured one and its dE/dP 7 meV per GPa, though a soft crystal's error per GPa can be many times that."}, "notes": ["Its molecules, chains or layers are only weakly bound to one another, so the modulus, and any slope per GPa, is rough.", "The remaining notes are on the crystal's structure and ground state.", "The gap in r²SCAN+rVV10 is typically 20 to 30% too narrow, by our tests."], "structure": {"cell": {"a": 7.507, "b": 7.834, "c": 8.453, "alpha": 89.98, "beta": 64.74, "gamma": 82.3}, "sites": [["N", "2i", 0.1002, 0.2541, 0.2802], ["H", "2i", -0.0011, 0.3447, 0.0952], ["H", "2i", 0.0132, 0.0544, 0.1741], ["H", "2i", 0.0765, 0.2957, 0.4065], ["H", "2i", 0.1125, -0.0109, 0.3265], ["H", "2i", 0.1328, 0.8929, 0.5965], ["H", "2i", 0.1762, 0.6129, 0.6835], ["H", "2i", 0.2552, 0.7265, -0.0101], ["H", "2i", 0.3005, 0.627, 0.3381], ["H", "2i", 0.3364, 0.1416, 0.0468], ["H", "2i", 0.361, 0.3505, 0.1063], ["H", "2i", 0.4566, 0.4735, 0.3471], ["Zn", "2i", 0.4182, 0.2301, 0.6373], ["C", "2i", 0.0205, 0.6125, 0.7751], ["C", "2i", 0.0169, 0.0882, 0.2974], ["C", "2i", 0.3172, 0.2269, 0.1569], ["P", "2i", 0.0318, 0.609, 0.221], ["P", "2i", 0.4858, 0.1386, 0.2512], ["O", "2i", 0.0664, 0.6517, 0.3787], ["O", "2i", 0.142, 0.2797, 0.7936], ["O", "2i", 0.2231, 0.6084, 0.0476], ["O", "2i", 0.3102, 0.8783, 0.9002], ["O", "2i", 0.4257, 0.9688, 0.3311], ["O", "2i", 0.4417, 0.5954, 0.318], ["O", "2i", 0.4536, 0.273, 0.3984]], "relaxed_in": "r²SCAN+rVV10", "starting_structure": "a measured one from the Crystallography Open Database"}, "values": {"gap_slope_with_pressure_meV_per_GPa": 108, "gap_slope_with_log_volume_eV": -3.18, "least_direct_gap_slope_with_log_volume_eV": -3.18, "hydrostatic_bulk_modulus_GPa": 29.5}, "ground_state": {"method": "r²SCAN+rVV10", "program": "dft", "energy_above_hull_meV_per_atom": 112, "band_gap_eV": 5.59, "magnetic_order": "none"}, "notes_on_the_results": {"notes": ["With 2% less and more volume (steps of 0.02 in ln V), and the shape and atoms relaxed, the pressure changes by +0.63 and −0.55 GPa, which is a bulk modulus of 29.5 GPa. Each 1% of volume changes a by 0.36%, b by 0.31% and c by 0.40%, and the angles too.", "The r²SCAN+rVV10 gap changes by +63 meV when squeezed and by −64 meV when stretched, so dE/d ln V is −3.18 eV and dE/dP is 107.8 meV per GPa.", "The gap stays direct, so the least direct gap has nearly the same slope."]}, "run_times": {"this_property": ["r²SCAN+rVV10 relaxation in a fixed cell, 11 runs (50 atoms, 100 k-points): from 24 s (1 step) to 91 s (9 steps) on 16 vCPUs (AMD EPYC), summing to 10 min.", "r²SCAN+rVV10 single point with band energies, 3 runs (50 atoms, 3×3×3 k-mesh, bands at 48 k-points): 15 s each on 16 vCPUs (AMD EPYC), summing to 45 s.", "Together these used 3.0 vCPU-hours."]}}